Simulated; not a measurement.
{"formula": "Y4Ge5Si2", "space_group": "P2/m", "property": "orbital make-up of the electronic states", "method": {"name": "r²SCAN, with Löwdin's projections of the states", "program": "our DFT code", "known_error": "In our tests on 61 crystals, our DFT code and VASP agreed within 0.05 eV on a centre and 1 point on a share nine times in ten, but another choice of orbitals often changes a share by 10 to 60% of itself, and typically moves a centre by 0.1 eV, or by 0.3 for an early metal's d and 0.7 for a metal's p."}, "notes": ["Our DFT code projects the states on free atoms' orbitals, made orthogonal by Löwdin's method, and our own script averages over energy, so counts and shares are approximate.", "A shell's centre is the mean energy of the middle 80% of its filled states, over all its element's atoms, and its marks are the means around their 10% and 90% points. Its count includes its share of the bonds, so a formally empty shell has one too.", "Energies are from the Fermi level, and states are counted down to −17 eV. A shell may have gaps between its marks, so its centre is a mean and needn't be a level. Weight in a distant band can pull a mark far out, and the centre too.", "Densities of states are of both spins, and are converged to about 5%, except beside narrow peaks and in dips. Those at the Fermi level are averaged over about 0.1 eV, so beside a steep edge they take in its tail.", "The rest of the states lies in shells that aren't named, such as most elements' outer s, or in no orbital, as between the atoms. Most metals' empty p shells aren't projected on, so their neighbours' counts and shares take in part of that weight.", "The d shell of Y is wide enough to take in part of the neighbours' states, so its weight in the filled states and at the Fermi level can be too high."], "values": {"filled_shells": {"Y 4d": {"electrons_per_atom": 2.2, "centre_eV": -2.79, "lower_mark_eV": -8.6, "upper_mark_eV": -0.5}, "Ge 4s": {"electrons_per_atom": 1.4, "centre_eV": -8.68, "lower_mark_eV": -11.3, "upper_mark_eV": -3.1}, "Ge 4p": {"electrons_per_atom": 2.8, "centre_eV": -3.36, "lower_mark_eV": -7.8, "upper_mark_eV": -1.1}, "Si 3p": {"electrons_per_atom": 2.9, "centre_eV": -4.12, "lower_mark_eV": -8.9, "upper_mark_eV": -1.6}}, "states_at_the_fermi_level_per_eV_per_atom": 0.28, "mean_states_per_eV_per_atom_in_ranges_from_the_fermi_level": {"−1.5 to 0 eV": 0.35, "−0.3 to 0 eV": 0.35, "0 to 0.3 eV": 0.28, "0 to 1.5 eV": 0.44}, "shares_at_the_fermi_level_percent": {"Y 4d": 39, "Ge 4p": 32, "Ge 4s": 10, "Si 3p": 9, "the rest": 9}, "states_at_the_fermi_level_per_eV_per_atom_of_its_element": {"Y 4d": 0.3, "Ge 4s": 0.061, "Ge 4p": 0.2, "Si 3p": 0.14}}, "structure": {"cell": {"a": 6.901, "b": 4.147, "c": 8.023, "beta": 92.69}, "sites": [["Y", "2m", 0.2548, 0, 0.6122], ["Y", "2m", 0.2677, 0, 0.1293], ["Ge", "1b", 0, 0.5, 0], ["Ge", "2n", 0.0576, 0.5, 0.3441], ["Ge", "2n", 0.3749, 0.5, 0.8744], ["Si", "2n", 0.4112, 0.5, 0.3726]], "relaxed_in": "r²SCAN", "starting_structure": "a calculated one from the Alexandria database"}, "ground_state": {"method": "r²SCAN", "program": "our DFT code", "energy_above_hull_meV_per_atom": 22, "magnetic_order": "none"}, "notes_on_the_results": {"notes": ["Within 1.5 eV of the Fermi level the density of states, per eV and atom and averaged over about 0.1 eV, is highest (0.51) at +0.50 eV. Within 1.5 eV of the Fermi level it is lowest (0.26) at +0.10 eV."]}, "run_times": {"this_property": ["Our DFT code, r²SCAN single point with density of states (11 atoms, 225 k-points, 1,280-point k-mesh for the density of states): 44 s on 16 vCPUs (AMD EPYC)."]}}